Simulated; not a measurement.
{"formula": "LiFe2F6", "space_group": "P4_2/mnm", "property": "electric field gradients and quadrupole couplings", "method": {"name": "r²SCAN+U (U = 2.5 eV on Fe)", "program": "dft", "known_error": "In our tests on 74 crystals, none a known magnet or with a U, 83 quadrupole couplings lay typically 10% from the measured ones, but small ones can be far off, and in four salts with nearly degenerate d orbitals Fe's Mössbauer splittings were mostly 1.6 to 3 times too large."}, "notes": ["The gradients are for atoms at rest. Vzz is the tensor's principal value of largest size. A coupling is the size of eQVzz/h, for the isotope's tabulated quadrupole moment Q (Stone, IAEA, INDC(NDS)-0833, 2021). A site's number counts its element's sites in the structure's order.", "The gradients are those of the magnetic state, whose order, uneven filling of the orbitals or slight distortion can give a site a gradient or an asymmetry that the structure's symmetry forbids. Where it makes a site's atoms differ, the largest is given. An NQR line leaves out the hyperfine field of that order, which would split it.", "The remaining notes are on the crystal's structure and ground state.", "A measured crystal that otherwise matches it is reported with a distortion to a lower symmetry, which the calculated one lacks.", "A real form can lie above another if it is made at high pressure or temperature. DFT can also misrank two forms, as r²SCAN puts rutile above anatase, and hcp Co above bcc.", "In our tests on five chlorides and bromides, the gap in r²SCAN with a U was up to 1.5 eV too narrow. We have tested no fluoride, whose gap may be several eV too narrow.", "r²SCAN+U can choose the wrong magnetic order, or give one to a crystal that really has none."], "caution": "The crystal's structure or ground state is in some doubt; see the notes after the results.", "structure": {"cell": {"a": 4.67, "c": 9.103}, "sites": [["Li", "2a", 0, 0, 0], ["Fe", "4e", 0, 0, 0.3373], ["F", "4f", 0.2951, 0.2951, 0], ["F", "8j", 0.2984, 0.2984, 0.3308]], "relaxed_in": "r²SCAN+U (U = 2.5 eV on Fe)", "starting_structure": "a calculated one from the Materials Project"}, "values": {"sites": {"Li": {"Vzz_1e21_V_per_m2": -0.067, "asymmetry": 0.43, "Vzz_axis": "at right angles to c (towards a neighbouring F)", "isotope": "7Li", "quadrupole_coupling_size_MHz": 0.065, "highest_NQR_line_MHz": 0.033}, "Fe": {"Vzz_1e21_V_per_m2": 8.11, "asymmetry": 0.46}, "F1": {"Vzz_1e21_V_per_m2": -6.3, "asymmetry": 0.25}, "F2": {"Vzz_1e21_V_per_m2": 7.86, "asymmetry": 0.61}}}, "ground_state": {"method": "r²SCAN+U", "program": "dft", "energy_above_hull_meV_per_atom": 14, "magnetic_order": "antiferromagnetic"}, "notes_on_the_results": {"notes": ["The remaining notes are on the crystal's structure and ground state.", "The crystal lies 14 meV per atom above another structure of this formula, a measured one (COD 1000239) in space group P4_2nm.", "The electrons with a U may settle in several states, and this is the lowest that a search found in this cell."]}, "run_times": {"this_property": ["r²SCAN+U single point with electric field gradients (18 atoms, 192 k-points, spin-polarised): 18 s on 16 vCPUs (AMD EPYC)."]}}